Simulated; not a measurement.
{"formula": "Rb2PuS3", "space_group": "C2/m", "property": "magnetic ordering temperature, exchange couplings and magnons", "method": {"name": "r²SCAN+rVV10 fit to collinear orders' energies, with a classical Monte Carlo", "program": "The DFT code and UppASD 6.0.2", "known_error": "Our tests had too few crystals with such spins to give its error."}, "notes": ["These values belong to the calculated collinear order, which may well not be the real one, and another order would have others.", "The couplings are from the energies of collinear orders, with the relaxed crystal held. 16 runs were made, in cells of up to 24 atoms. The k-meshes have 30 to 64 points.", "The Curie–Weiss temperature is much rougher than an ordering temperature, and can have the wrong sign where couplings compete.", "With the same couplings, quantum spins S would have mean-field and Curie–Weiss temperatures (S + 1)/S times as large as these classical ones.", "The remaining notes are on the crystal's structure and ground state.", "A partly filled 5f shell has several states in r²SCAN, and a calculation can end in one that is up to 0.1 eV per atom above the lowest, with another gap and another ranking of the magnetic orders.", "r²SCAN puts the filled 5f levels of plutonium too high and the empty ones too low, so the real gap may be much wider than r²SCAN's.", "With spin–orbit coupling a gap in r²SCAN+rVV10 is usually too narrow, so it needn't be nearer the real one than the gap without.", "r²SCAN+rVV10 can choose the wrong magnetic order, or give one to a crystal that really has none."], "caution": "Some of these results are doubtful; see the notes after them.", "structure": {"cell": {"a": 7.323, "b": 12.767, "c": 7.966, "beta": 108.41}, "sites": [["Rb", "2a", 0, 0, 0], ["Rb", "2d", 0, 0.5, 0.5], ["Rb", "4g", 0, 0.3499, 0], ["Pu", "4h", 0, 0.1679, 0.5], ["S", "4i", 0.1827, 0, 0.6931], ["S", "8j", 0.2398, 0.1929, 0.2998]], "relaxed_in": "r²SCAN+rVV10", "starting_structure": "a calculated one from the Alexandria database"}, "values": {"curie_temperature_K": null}, "ground_state": {"method": "r²SCAN+rVV10", "program": "dft", "energy_above_hull_meV_per_atom": 0, "magnetic_order": "ferromagnetic", "kind_of_order_is_decided_in_this_method": false}, "notes_on_the_results": {"notes": ["Because of the f moments of Pu, none of the figures below is given as a value.", "They are fitted to E = −Σ J e·e over pairs of unit vectors, so a positive J favours parallel spins. There are 7 couplings, out to 8.5 Å, which take in those of longer bonds. Of the couplings, 2 are too small to tell from none, and taken as none. The fit has no separate term for one bond within that reach, at 8.49 Å, so its coupling is either missing or taken in by others. The fit misses the energies by 0.03 meV per spin, where those energies span 44 meV per spin. The spins are Pu 4.0 μB, by the orders' net moments. Spin–orbit coupling is left out, and the functional describes the f moments of Pu badly, so what follows may be far from the truth.", "The chief couplings in meV, each with the first atom's number of such neighbours: Pu–Pu +16.9 (2 at 4.22 Å), +10.8 (1 at 4.29 Å), −1.3 (2 at 7.32 Å), +0.06 (4 at 7.36 Å), −0.6 (1 at 8.48 Å).", "All of one atom's couplings add up to: Pu +41.6 meV.", "In the model this order is stable against every small turn, so no spiral, canting or other order lies lower.", "In a classical Monte Carlo (UppASD) it orders at 50 K, against 161 K in mean field. In one direction its order has next to no stiffness, since its layers or chains are hardly coupled or since couplings cancel, and a lone layer or chain of such spins never quite orders. So the Monte Carlo's figure is only an estimate: the temperature at which the order spreads across the finite sample that was simulated, or across one of its layers. Whether and where the real crystal orders would depend on its anisotropy and on quantum fluctuations, which are left out. The Curie–Weiss temperature is +161 K for these classical spins.", "Magnons, by UppASD's linear spin-wave theory without anisotropy: their band is 44 meV wide, and some spins twist almost freely, at least in one direction, so no stiffness is given for the long waves.", "The remaining notes are on the crystal's structure and ground state.", "The ground state's moments on plutonium are the spins alone, without the orbital moments that spin–orbit coupling brings. The real moments on plutonium, and their order, may be quite different, or they may vanish.", "The magnetic order is undecided, since the lowest states are too close to rank with confidence."]}, "run_times": {"this_property": ["r²SCAN+rVV10 single point, 16 runs (spin-polarised): from 24 s (12 atoms, 4×4×4 k-mesh) to 4.1 min (24 atoms, 32 k-points) on 16 vCPUs, summing to 24 min.", "UppASD, classical Heisenberg Monte Carlo temperature scan with the model's ground state and spin waves (2 spins and 10 couplings per cell, supercells of some thousands of spins): 21 s on 16 vCPUs (Intel Xeon).", "Together these used 6.6 vCPU-hours."]}}